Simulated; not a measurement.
{"formula": "Co5Ga", "space_group": "C2/m", "property": "electric field gradients and quadrupole couplings", "method": {"name": "r²SCAN", "program": "dft", "known_error": "In our tests on 74 crystals, none a known magnet or with a U, 83 quadrupole couplings lay typically 10% from the measured ones, but small ones can be far off, and in four salts with nearly degenerate d orbitals Fe's Mössbauer splittings were mostly 1.6 to 3 times too large."}, "notes": ["The gradients are for atoms at rest. Vzz is the tensor's principal value of largest size. A coupling is the size of eQVzz/h, for the isotope's tabulated quadrupole moment Q (Stone, IAEA, INDC(NDS)-0833, 2021). A site's number counts its element's sites in the structure's order.", "The gradients are those of the magnetic state, whose order, uneven filling of the orbitals or slight distortion can give a site a gradient or an asymmetry that the structure's symmetry forbids. Where it makes a site's atoms differ, the largest is given. An NQR line leaves out the hyperfine field of that order, which would split it.", "The remaining notes are on the crystal's structure and ground state.", "r²SCAN puts the magnetic metals Cr, Fe and Co too low in energy beside many of their compounds, so one that has been made can seem unstable, most of all where that element is among its competing phases.", "r²SCAN can give a metal moments that are too large, or that the real one lacks, and can choose the wrong order."], "caution": "Some of these results are doubtful; see the notes after them.", "structure": {"cell": {"a": 4.374, "b": 7.557, "c": 4.357, "beta": 109.63}, "sites": [["Co", "2a", 0, 0, 0], ["Co", "4g", 0, 0.3301, 0], ["Co", "4h", 0, 0.1665, 0.5], ["Ga", "2d", 0, 0.5, 0.5]], "relaxed_in": "r²SCAN", "starting_structure": "a calculated one from the Alexandria database"}, "values": {"sites": {"Co1": {"Vzz_1e21_V_per_m2": 2.5, "asymmetry": 0.75, "isotope": "59Co", "quadrupole_coupling_size_MHz": 25.4, "highest_NQR_line_MHz": 5.12}, "Co2": {"Vzz_1e21_V_per_m2": -1.4, "asymmetry": 0.38, "isotope": "59Co", "quadrupole_coupling_size_MHz": 14.2, "highest_NQR_line_MHz": 2.99}, "Co3": {"Vzz_1e21_V_per_m2": -2.08, "asymmetry": 0.13, "isotope": "59Co", "quadrupole_coupling_size_MHz": 21.1, "highest_NQR_line_MHz": 4.51}, "Ga": {"Vzz_1e21_V_per_m2": -0.17, "asymmetry": 0.77, "Vzz_axis": "at 35° to its shortest bond (to Co)", "isotope": "69Ga", "quadrupole_coupling_size_MHz": 0.717, "highest_NQR_line_MHz": 0.393}}}, "ground_state": {"method": "r²SCAN", "program": "dft", "energy_above_hull_meV_per_atom": 49, "magnetic_order": "ferromagnetic"}, "notes_on_the_results": {"notes": ["At Ga, a coarser mesh of k-points changes the gradient by 10%.", "By Löwdin's projections, Ga's p orbital along the axis of Vzz holds 0.99 electrons, and the two across it 1.00 each on average. These counts move charge from anions to cations, so they compare only between sites with like neighbours, and to about 0.03 electron. In our tests an imbalance of under 0.2 electron followed the gradient poorly.", "At Co1, Co2 and Co3, a coarser mesh of k-points may change the gradient by up to a quarter, or by 0.04 × 10²¹ V/m² where it is small.", "The remaining notes are on the crystal's structure and ground state.", "Another structure of this formula, one from Alexandria in space group C2/m too but with its atoms arranged differently, lies 8 meV per atom below the crystal."]}, "run_times": {"this_property": ["r²SCAN single point with electric field gradients, 2 runs (6 atoms, spin-polarised): 3.0 min (2,700 k-points) and 7.4 min (6,144 k-points) on 16 vCPUs (AMD EPYC).", "r²SCAN single point (6 atoms, 1,452 k-points, spin-polarised): 2.9 min on 16 vCPUs (AMD EPYC).", "Together these used 3.5 vCPU-hours."]}}